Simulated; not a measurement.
{"formula": "CuHf4S8", "space_group": "F-43m", "property": "Bader charges", "method": {"name": "r²SCAN, with Bader's analysis of the density", "program": "our DFT code", "known_error": "In our tests on over 100 crystals, our DFT code's and VASP's mean charges of an element differed by 0.01 e in the median, and by about 0.3 e at most, in perchlorates, where our DFT code's match a calculation with all the electrons."}, "notes": ["A Bader charge is not an oxidation state: in a salt it's usually smaller, and in an alloy it also counts how the atoms share the space.", "Our own script averages the atoms' charges, and gives any maximum of the density on a bond between two like atoms of a non-metal or metalloid to those atoms.", "Electrons between the atoms, as in an electride, count as an atom's unless the density has a maximum there.", "The values leave out spin–orbit coupling."], "values": {"mean_charges_e": {"Cu": 0.61, "Hf": 2.18, "S": -1.17}, "mean_basin_volumes_Å3": {"Cu": 14.2, "Hf": 12.3, "S": 26.5}}, "structure": {"cell": {"a": 10.325}, "sites": [["Cu", "4a", 0, 0, 0], ["Hf", "16e", 0.3775, 0.3775, 0.3775], ["S", "16e", 0.128, 0.128, 0.128], ["S", "16e", 0.6224, 0.6224, 0.6224]], "relaxed_in": "r²SCAN", "starting_structure": "a calculated one, made by putting other elements into a structure from the Materials Project or the Crystallography Open Database and relaxing it with the learned potential PET-OMat"}, "ground_state": {"method": "r²SCAN", "program": "our DFT code", "energy_above_hull_meV_per_atom": 14, "magnetic_order": "none"}, "notes_on_the_results": {"notes": ["The remaining notes are on the crystal's structure and ground state.", "The ground state's Fermi level lies about 0.7 eV above a gap of about 0.6 eV, with 1 electron between them for every 13 atoms."]}, "run_times": {"this_property": ["Our DFT code, r²SCAN single point with Bader charges (13 atoms, 7×7×7 k-mesh): 41 s on 4 vCPUs (AMD EPYC)."]}}